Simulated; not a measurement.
{"formula": "Zn2NBr", "space_group": "Pna2_1", "property": "Raman spectrum", "method": {"name": "harmonic modes at Γ, from force constants, Born charges and Raman tensors by perturbation theory in r²SCAN, with Placzek's formula for a powder's areas at 532 nm and 300 K, off resonance", "program": "The DFT code, with our own scripts for the modes, their symmetries and their areas", "known_error": "In our tests on 40 insulators, half of 110 measured Raman lines were met within 1.4%, and nine in ten within 7%; the line of largest area was the one that is measured strongest in 8 of 10 crystals (whose spectra we took from memory), and no efficiency was set against a measured one."}, "notes": ["Strongest means of largest area. Widths aren't calculated, and a narrow line may stand taller.", "Only a few kinds of bond are examined in naming a mode's motion, so it may also stretch others.", "Stability away from Γ wasn't calculated.", "The remaining notes are on the crystal's structure and ground state.", "The gap in r²SCAN is typically 20 to 30% too narrow, by our tests."], "caution": "Some of these results are doubtful; see the notes after them.", "structure": {"cell": {"a": 6.207, "b": 7.639, "c": 6.087}, "sites": [["Zn", "4a", 0.0076, 0.0118, 0], ["Zn", "4a", 0.1252, 0.6789, 0.2236], ["N", "4a", 0.0726, 0.1275, 0.7384], ["Br", "4a", 0.0845, 0.6156, 0.7423]], "relaxed_in": "r²SCAN", "starting_structure": "a calculated one from the Materials Project"}, "values": {"lines_allowed_by_symmetry": 45, "strongest_line_cm-1": 96, "strongest_line_percent_of_area": 37, "strongest_line_efficiency_1e-9_per_cm_per_sr": 210, "total_efficiency_1e-9_per_cm_per_sr": 560, "lines": [{"frequency_cm-1": 12, "symmetry": "A2", "area_percent_of_strongest": null, "kinetic_energy_and_motion": "Zn 96%"}, {"frequency_cm-1": 14, "symmetry": "A1", "area_percent_of_strongest": null, "kinetic_energy_and_motion": "Zn 99%"}, {"frequency_cm-1": 34, "symmetry": "A2", "area_percent_of_strongest": null, "kinetic_energy_and_motion": "Br 51%, Zn 49%"}, {"frequency_cm-1": 46, "symmetry": "A1", "area_percent_of_strongest": null, "kinetic_energy_and_motion": "Br 59%, Zn 41%"}, {"frequency_cm-1": 55, "symmetry": "A2", "area_percent_of_strongest": 3, "kinetic_energy_and_motion": "Zn 56%, Br 44%"}, {"frequency_cm-1": 58, "symmetry": "B1", "area_percent_of_strongest": "<1", "kinetic_energy_and_motion": "Zn 83%, Br 15%"}, {"frequency_cm-1": 68, "symmetry": "A1", "area_percent_of_strongest": 51, "kinetic_energy_and_motion": "Br 90%"}, {"frequency_cm-1": 74, "symmetry": "B2", "area_percent_of_strongest": 34, "kinetic_energy_and_motion": "Zn 87%"}, {"frequency_cm-1": 76, "symmetry": "B1", "area_percent_of_strongest": 6, "kinetic_energy_and_motion": "Zn 90%"}, {"frequency_cm-1": 84, "symmetry": "A2", "area_percent_of_strongest": 5, "kinetic_energy_and_motion": "Br 95%"}, {"frequency_cm-1": 87, "symmetry": "B1", "area_percent_of_strongest": 3, "kinetic_energy_and_motion": "Br 64%, Zn 35%"}, {"frequency_cm-1": 91, "symmetry": "B2", "area_percent_of_strongest": 2, "kinetic_energy_and_motion": "Zn 91%"}, {"frequency_cm-1": 94, "symmetry": "B2", "area_percent_of_strongest": 3, "kinetic_energy_and_motion": "Br 68%, Zn 32%"}, {"frequency_cm-1": 96, "symmetry": "A1", "area_percent_of_strongest": 100, "kinetic_energy_and_motion": "Zn 56%, Br 42%"}, {"frequency_cm-1": 105, "symmetry": "B1", "area_percent_of_strongest": "<1", "kinetic_energy_and_motion": "Br 73%, Zn 27%"}, {"frequency_cm-1": 110, "symmetry": "B2", "area_percent_of_strongest": "<1", "kinetic_energy_and_motion": "Br 84%, Zn 16%"}, {"frequency_cm-1": 110, "symmetry": "A2", "area_percent_of_strongest": 4, "kinetic_energy_and_motion": "Br 64%, Zn 35%"}, {"frequency_cm-1": 112, "symmetry": "A1", "area_percent_of_strongest": 3, "kinetic_energy_and_motion": "Zn 98%"}, {"frequency_cm-1": 112, "symmetry": "B1", "area_percent_of_strongest": "<1", "kinetic_energy_and_motion": "Br 85%"}, {"frequency_cm-1": 118, "symmetry": "B2", "area_percent_of_strongest": "<1", "kinetic_energy_and_motion": "Br 82%, Zn 18%"}, {"frequency_cm-1": 128, "symmetry": "A1", "area_percent_of_strongest": 9, "kinetic_energy_and_motion": "Br 60%, Zn 37%"}, {"frequency_cm-1": 130, "symmetry": "A2", "area_percent_of_strongest": 9, "kinetic_energy_and_motion": "Zn 64%, Br 36%"}, {"frequency_cm-1": 137, "symmetry": "A2", "area_percent_of_strongest": 1, "kinetic_energy_and_motion": "Zn 91%"}, {"frequency_cm-1": 142, "symmetry": "B2", "area_percent_of_strongest": "<1", "kinetic_energy_and_motion": "Zn 95%"}, {"frequency_cm-1": 148, "symmetry": "A1", "area_percent_of_strongest": 4, "kinetic_energy_and_motion": "Zn 84%"}, {"frequency_cm-1": 151, "symmetry": "A2", "area_percent_of_strongest": "<1", "kinetic_energy_and_motion": "Zn 83%, N 17%"}, {"frequency_cm-1": 151, "symmetry": "B1", "area_percent_of_strongest": "<1", "kinetic_energy_and_motion": "Zn 85%"}, {"frequency_cm-1": 181, "symmetry": "B2", "area_percent_of_strongest": "<1", "kinetic_energy_and_motion": "Zn 85%"}, {"frequency_cm-1": 182, "symmetry": "A1", "area_percent_of_strongest": "<1", "kinetic_energy_and_motion": "Zn 84%"}, {"frequency_cm-1": 184, "symmetry": "B1", "area_percent_of_strongest": "<1", "kinetic_energy_and_motion": "Zn 90%"}, {"frequency_cm-1": 257, "symmetry": "A2", "area_percent_of_strongest": "<1", "kinetic_energy_and_motion": "Zn 90%"}, {"frequency_cm-1": 275, "symmetry": "B1", "area_percent_of_strongest": "<1", "kinetic_energy_and_motion": "Zn 83%, N 17%"}, {"frequency_cm-1": 352, "symmetry": "B2", "area_percent_of_strongest": "<1", "kinetic_energy_and_motion": "Zn 98%"}, {"frequency_cm-1": 572, "symmetry": "A2", "area_percent_of_strongest": 3, "kinetic_energy_and_motion": "N 92%; stretches Zn–N"}, {"frequency_cm-1": 573, "symmetry": "A1", "area_percent_of_strongest": 17, "kinetic_energy_and_motion": "N 99%; stretches Zn–N"}, {"frequency_cm-1": 595, "symmetry": "B2", "area_percent_of_strongest": "<1", "kinetic_energy_and_motion": "N 92%; stretches Zn–N"}, {"frequency_cm-1": 632, "symmetry": "B2", "area_percent_of_strongest": 3, "kinetic_energy_and_motion": "N 100%; stretches Zn–N"}, {"frequency_cm-1": 632, "symmetry": "A1", "area_percent_of_strongest": 4, "kinetic_energy_and_motion": "N 84%, Zn 16%; stretches Zn–N"}, {"frequency_cm-1": 637, "symmetry": "B1", "area_percent_of_strongest": "<1", "kinetic_energy_and_motion": "N 91%; stretches Zn–N"}, {"frequency_cm-1": 642, "symmetry": "A2", "area_percent_of_strongest": 1, "kinetic_energy_and_motion": "N 95%; stretches Zn–N"}, {"frequency_cm-1": 648, "symmetry": "B1", "area_percent_of_strongest": "<1", "kinetic_energy_and_motion": "N 92%; stretches Zn–N"}, {"frequency_cm-1": 666, "symmetry": "B1", "area_percent_of_strongest": "<1", "kinetic_energy_and_motion": "N 82%, Zn 17%; stretches Zn–N"}, {"frequency_cm-1": 685, "symmetry": "B2", "area_percent_of_strongest": "<1", "kinetic_energy_and_motion": "N 87%; stretches Zn–N"}, {"frequency_cm-1": 709, "symmetry": "A2", "area_percent_of_strongest": "<1", "kinetic_energy_and_motion": "N 80%, Zn 20%; stretches Zn–N"}, {"frequency_cm-1": 719, "symmetry": "A1", "area_percent_of_strongest": "<1", "kinetic_energy_and_motion": "N 81%, Zn 19%; stretches Zn–N"}], "optical_modes_by_where_symmetry_allows_them": {"Raman": "12A2", "Raman and infrared": "11A1 + 11B1 + 11B2"}, "mean_electronic_permittivity": 4.84}, "ground_state": {"method": "r²SCAN", "program": "dft", "energy_above_hull_meV_per_atom": 0, "magnetic_order": "none"}, "notes_on_the_results": {"notes": ["Its lines under 50 cm⁻¹ aren't counted among the strongest, in the shares or in the efficiencies. They lie close to the laser's own line, and their areas go nearly as the inverse square of an unsure frequency. As calculated, and in percent of the strongest line above 50 cm⁻¹, those areas are 8 at 12, 237 at 14, 1 at 34 and 14 at 46 cm⁻¹.", "In the vibration at 96 cm⁻¹, with the largest move of an atom taken as 0.1 Å, the first-order changes of length include +0.01 to +0.03 Å for Zn–N (1.87 to 1.92 Å long, and changing most at 1.92) and −0.04 to +0.01 Å for Zn–Br (2.60 to 3.04 Å long, and changing most at 2.98).", "For the three strongest lines above 50 cm⁻¹, the sites with at least 15% of the kinetic energy are: Zn2 (55%) and Br (42%) in the A1 line at 96 cm⁻¹; Br (90%) in the A1 line at 68 cm⁻¹; Zn2 (85%) in the B2 line at 74 cm⁻¹. An element's sites are numbered in the structure's order.", "With a least direct gap of only 2.54 eV in r²SCAN, the Raman strengths are rough, and in our test a gap of 1.2 eV gave ZnO the wrong strongest line. They grow fast as a gap narrows, so any error in the gap shows in them, and a laser of 2.33 eV that is near the real gap, or above it, gives other strengths, by resonance.", "The lowest frequency is too near zero to tell whether the crystal would distort, since for such a vibration a real one under 20 cm⁻¹ can't be told from an imaginary one.", "Polar modes are given at their transverse frequencies, with only the Raman area that is scattered within about 15 cm⁻¹ of those. Their longitudinal and oblique waves scatter at other frequencies, up to 756 cm⁻¹, and are left out of the lines, the total and the shares."]}, "run_times": {"this_property": ["r²SCAN DFPT Γ-point phonons, permittivity and Born charges with their ground state (16 atoms, 54 k-points, further k-points of its own for the field's response): 52 s on 16 vCPUs (AMD EPYC).", "r²SCAN DFPT Γ-point phonons with their ground state (16 atoms, 200 k-points): 1.7 min on 16 vCPUs (AMD EPYC).", "r²SCAN DFPT Raman tensors and χ⁽²⁾ with their ground state (16 atoms, 48 k-points, 180-point k-mesh for the density and further k-points of its own for the field's response): 3.4 min on 16 vCPUs (AMD EPYC).", "Together these used 96 vCPU-minutes."]}}